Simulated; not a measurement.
{"formula": "YMoGe", "space_group": "Pnma", "property": "electric field gradients and quadrupole couplings", "method": {"name": "r²SCAN", "program": "dft", "known_error": "In our tests on 74 crystals, 83 quadrupole couplings of various elements lay typically 10% from the measured ones, and within 25% four times in five, though small ones can be far off."}, "notes": ["The gradients are for atoms at rest. Vzz is the tensor's principal value of largest size. A coupling is the size of eQVzz/h, for the isotope's tabulated quadrupole moment Q (Stone, IAEA, INDC(NDS)-0833, 2021)."], "caution": "Some of these results are doubtful; see the notes after them.", "structure": {"cell": {"a": 7.255, "b": 3.827, "c": 8.56}, "sites": [["Y", "4c", 0.0501, 0.25, 0.1646], ["Mo", "4c", 0.1108, 0.25, 0.5455], ["Ge", "4c", 0.2541, 0.25, 0.8584]], "relaxed_in": "r²SCAN", "starting_structure": "a calculated one from the Alexandria database"}, "values": {"sites": {"Y": {"Vzz_1e21_V_per_m2": 2.54, "asymmetry": 0.71}, "Mo": {"Vzz_1e21_V_per_m2": 5.38, "asymmetry": 0.95, "isotope": "95Mo", "quadrupole_coupling_size_MHz": 2.86, "highest_NQR_line_MHz": 0.764}, "Ge": {"Vzz_1e21_V_per_m2": -1.42, "asymmetry": 0.79, "Vzz_axis": "at 66° to its shortest bond (to Mo)", "isotope": "73Ge", "quadrupole_coupling_size_MHz": 6.74, "highest_NQR_line_MHz": 1.06}}}, "ground_state": {"method": "r²SCAN", "program": "dft", "energy_above_hull_meV_per_atom": 96, "magnetic_order": "none"}, "notes_on_the_results": {"notes": ["By Löwdin's projections, Ge's p orbital along the axis of Vzz holds 1.11 electrons, and the two across it 1.04 each on average. These counts move charge from anions to cations, so they compare only between sites with like neighbours, and to about 0.03 electron. In our tests an imbalance of under 0.2 electron followed the gradient poorly.", "At Y and Mo, a coarser mesh of k-points may change the gradient by up to a quarter, or by 0.04 × 10²¹ V/m² where it is small.", "Where the asymmetry is near 1, Vzz's sign and axis say little."]}, "run_times": {"this_property": ["r²SCAN single point with electric field gradients (12 atoms, 840 k-points): 10 s on 16 vCPUs (AMD EPYC).", "r²SCAN single point with electric field gradients (12 atoms, 360 k-points): 39 s on 4 vCPUs (Intel Xeon).", "r²SCAN single point (12 atoms, 360 k-points): 69 s on 4 vCPUs (Intel Xeon).", "Together these used 9.9 vCPU-minutes."]}}